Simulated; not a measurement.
{"guest": "Ag", "face": "tetragonal WSi₂(112)", "about": "Ag in place of Si, from the face inwards. That bears on whether it gathers at the face of a growing film of WSi2, or is buried in it. The face was cut from the crystal with a = 3.23, c = 7.86 Å, with Si outermost. Its outer atoms shift off their symmetric places, in patterns that lie within 0.02 eV a cell of one another.", "method": "Plane-wave PAW DFT in VASP 6.6.1, with its usual datasets at 450 eV. rev-vdW-DF2 made the structures, from the proposals of the learned potential PET-MAD. RPBE, BEEF-vdW and r²SCAN+rVV10 are single points on those, with all lengths scaled to each one's own lattice. The face is an ideal one, in a small cell with no other defect, and energies are electronic unless they say otherwise. The slab is W20Si48, 10.4 Å thick with its lowest 20 atoms held, in a cell of 0.83 nm² by 24 Å. Its k-mesh is 3×2 shifted for structures and 4×4 shifted for energies, which are extrapolated from a Gaussian smearing of 0.2 eV, and have a dipole correction. The slab's runs have no spin, and each state was tested for a magnet from one start in rev-vdW-DF2. Against rev-vdW-DF2's, lengths are +0.5% in RPBE, +0.0% in BEEF-vdW, -0.6% in r²SCAN+rVV10. The guest is counted from solid Ag, and the atom that it replaces from solid Si, which needn't be in equilibrium with this compound.", "search": "One Si atom was replaced in each of 4 of its planes. At each site, PET-MAD relaxed 32 starts up to 1.5 Å off the site, and DFT the lowest one or two that stayed within 2.4 Å of it and left the other atoms on theirs. Any structure in which whole planes of the film had slid was set aside, even if lower, since these values are for the unfaulted film. The guest may be lower between the atoms, on top of the face, or where a neighbour has filled the site, none of which is sought here, and nor is any barrier.", "known_errors": ["Our check against measurements, mostly quoted ones, had only lone atoms in pure metals, with no halogen and only two on a lattice site. It added the interstitials' zero-point energies. For the deepest H's energy against the enthalpy of solution in the bulk, in 14 cases (H), rev-vdW-DF2 was off by a mean 0.11 eV (24% of their mean size), and by 21% in the changes between them, which met our mark. The first figure is 42% in RPBE, 52% in BEEF-vdW and 23% in r²SCAN+rVV10. For the face's state against the deepest, beside the enthalpy of segregation, in 15 cases (C, S, Si and H), rev-vdW-DF2 was off by a mean 0.29 eV (23% of their mean size), and by 56% in the changes between them, which missed our mark. The first figure is 25% in RPBE, 25% in BEEF-vdW and 30% in r²SCAN+rVV10. Those on a lattice site were off by 0.70 eV (50%) and 0.75 eV (79%), against measurements that we had marked beforehand as weak.", "In random samples, the differences between a case's states and tops moved by a mean 0.01 eV (1% of their mean size) and at most 0.10 eV, in 174 cases, with two more k-points each way in rev-vdW-DF2. Lone atoms' formation energies then moved by a mean 0.01 eV (1% of their mean size) and at most 0.14 eV, in 171 cases. The Bader charges' grid wasn't tested.", "Our DFT code, a second code with its own datasets, differed on the energies between states and tops by a mean 0.02 eV (1% of their mean size) and at most 0.14 eV, in 122 cases, and in r²SCAN+rVV10 by a mean 0.02 eV (1% of their mean size) and at most 0.15 eV, in 122 cases. It didn't repeat the formation energies.", "On lattice sites, a larger slab moved those differences in rev-vdW-DF2 by a mean 0.11 eV (13% of their mean size) and at most 0.53 eV, in 18 cases, and the formation energies by a mean 0.09 eV (5% of their mean size) and at most 0.59 eV, in 20 cases.", "Between the atoms, a larger slab moved those differences in rev-vdW-DF2 by a mean 0.08 eV (4% of their mean size) and at most 0.37 eV, in 9 cases, and the formation energies by a mean 0.05 eV (4% of their mean size) and at most 0.20 eV, in 9 cases.", "With three times the starts, on the same potential, 1 of 119 states and 1 of 15 tops were new or over 0.05 eV lower."], "sites": [{"site_under_the_outermost_atoms_Å": 0.0, "the_guest_lies": "in the site", "formation_energy_eV": {"rev-vdW-DF2": 0.56, "RPBE": 0.41, "BEEF-vdW": 0.46, "r²SCAN+rVV10": 0.7, "range": "0.29 eV, 54% of their mean size", "signs": "agree"}, "energy_over_that_at_4.4_Å_eV": {"rev-vdW-DF2": -2.3, "RPBE": -2.59, "BEEF-vdW": -2.7, "r²SCAN+rVV10": -2.47, "range": "0.40 eV, 16% of their mean size", "signs": "agree"}, "in_rev-vdW-DF2": {"move_off_the_site_Å": 0.42, "height_over_the_clean_face's_outermost_atoms_Å": 0.42, "nearest_neighbours_Å": {"Si": [2.69, 2.69, 2.87, 3.16, 3.17], "W": [2.86, 2.88]}, "bader_charge_e": -0.08, "largest_move_of_a_film_atom_Å": 0.09, "it_and_its_neighbours_Å": "Ag 0.00 0.00 0.42; Si 2.23 1.20 -0.47; Si -2.24 1.20 -0.46; W 0.00 2.32 -1.24; Si -0.01 0.00 -2.45; W 0.00 -2.33 -1.26; Si 2.24 -1.07 -1.54; Si -2.25 -1.07 -1.55"}}, {"site_under_the_outermost_atoms_Å": 0.5, "the_guest_lies": "in the site", "formation_energy_eV": {"rev-vdW-DF2": 0.45, "RPBE": 0.38, "BEEF-vdW": 0.44, "r²SCAN+rVV10": 0.55, "range": "0.17 eV, 37% of their mean size", "signs": "agree"}, "energy_over_that_at_4.4_Å_eV": {"rev-vdW-DF2": -2.41, "RPBE": -2.62, "BEEF-vdW": -2.72, "r²SCAN+rVV10": -2.62, "range": "0.31 eV, 12% of their mean size", "signs": "agree"}, "in_rev-vdW-DF2": {"move_off_the_site_Å": 0.62, "height_over_the_clean_face's_outermost_atoms_Å": 0.1, "nearest_neighbours_Å": {"Si": [2.57, 2.57, 2.73, 3.03], "W": [2.89, 2.89]}, "bader_charge_e": -0.18, "largest_move_of_a_film_atom_Å": 0.16, "it_and_its_neighbours_Å": "Ag 0.00 0.00 0.10; Si 2.22 -1.28 -0.06; Si -2.22 -1.28 -0.05; Si 0.00 2.13 -1.61; W -2.35 1.01 -1.24; W 2.36 1.02 -1.23; Si 0.00 -2.39 -1.76"}}, {"site_under_the_outermost_atoms_Å": 2.5, "the_guest_lies": "in the site", "formation_energy_eV": {"rev-vdW-DF2": 2.75, "RPBE": 2.88, "BEEF-vdW": 3.05, "r²SCAN+rVV10": 3.02, "range": "0.30 eV, 10% of their mean size", "signs": "agree"}, "energy_over_that_at_4.4_Å_eV": {"rev-vdW-DF2": -0.11, "RPBE": -0.12, "BEEF-vdW": -0.11, "r²SCAN+rVV10": -0.14, "range": "0.03 eV, 25% of their mean size", "signs": "agree"}, "in_rev-vdW-DF2": {"move_off_the_site_Å": 0.12, "height_over_the_clean_face's_outermost_atoms_Å": -2.43, "nearest_neighbours_Å": {"Si": [2.47, 2.56, 2.62, 2.65, 2.68], "W": [2.72, 2.74, 2.75, 2.77, 2.78]}, "bader_charge_e": -0.44, "largest_move_of_a_film_atom_Å": 0.5, "it_and_its_neighbours_Å": "Ag 0.00 0.00 -2.43; Si -0.49 -0.08 -0.01; Si -0.01 -2.20 -3.73; Si 2.23 -1.10 -1.60; Si -0.01 2.31 -3.74; Si -2.32 -1.09 -1.63; W -0.02 2.40 -1.15; W -0.02 -2.38 -1.08; W -0.01 0.08 -5.17; W 2.35 1.27 -3.15; W -2.37 1.26 -3.15"}}, {"site_under_the_outermost_atoms_Å": 4.4, "the_guest_lies": "in the site", "formation_energy_eV": {"rev-vdW-DF2": 2.86, "RPBE": 3.0, "BEEF-vdW": 3.16, "r²SCAN+rVV10": 3.16, "range": "0.30 eV, 10% of their mean size", "signs": "agree"}, "in_rev-vdW-DF2": {"move_off_the_site_Å": 0.08, "height_over_the_clean_face's_outermost_atoms_Å": -4.35, "nearest_neighbours_Å": {"Si": [2.59, 2.6, 2.62, 2.64, 2.74, 3.11, 3.11], "W": [2.7, 2.73, 2.76, 2.77, 2.8]}, "bader_charge_e": -0.41, "largest_move_of_a_film_atom_Å": 0.32, "it_and_its_neighbours_Å": "Ag 0.00 0.00 -4.35; Si 2.26 -1.12 -3.75; Si -2.27 -1.11 -3.75; Si 0.00 -2.22 -5.73; Si 0.00 2.26 -5.72; W -0.01 -2.36 -3.04; W -0.01 2.40 -3.06; Si -0.03 0.04 -1.61; W 2.36 1.21 -5.13; W -2.37 1.21 -5.13; W -0.01 0.05 -7.15; Si -2.26 1.14 -2.55; Si 2.26 1.15 -2.56"}}], "run_times": ["rev-vdW-DF2 single points on a crystal at several volumes in VASP, 3 runs (1 to 3 atoms): 327 to 395 s each on 16 vCPUs (AMD EPYC, Intel Xeon).", "RPBE single points on a crystal at several volumes in VASP, 3 runs (1 to 3 atoms): 23 to 76 s each on 16 vCPUs (AMD EPYC, Intel Xeon).", "BEEF-vdW single points on a crystal at several volumes in VASP, 3 runs (1 to 3 atoms): 395 to 552 s each on 16 vCPUs (AMD EPYC).", "r²SCAN+rVV10 single points on a crystal at several volumes in VASP, 3 runs (1 to 3 atoms): 118 to 367 s each on 16 vCPUs (AMD EPYC).", "a search with the learned potential PET-MAD, 5 runs (68 atoms): 50 to 108 s each on 16 vCPUs (AMD EPYC, Intel Xeon).", "rev-vdW-DF2 relaxation of a slab in VASP, with the learned potential PET-MAD choosing the steps, 8 runs (68 atoms): 530 to 1,293 s each on 16 vCPUs (AMD EPYC, Intel Xeon).", "rev-vdW-DF2 single point on a slab in VASP, with Bader's charges by critic2, 5 runs (68 atoms): 570 to 824 s each on 16 vCPUs (AMD EPYC).", "RPBE, BEEF-vdW and r²SCAN+rVV10 single points on a slab in VASP, 5 runs (68 atoms): 2,399 to 3,403 s each on 16 vCPUs (AMD EPYC).", "rev-vdW-DF2 test for spin in VASP, 5 runs (68 atoms): 908 to 1,277 s each on 16 vCPUs (AMD EPYC, Intel Xeon)."]}